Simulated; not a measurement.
{"material": "amorphous Ta₅₀Bi₂₆Al₁₄W₁₀ oxide", "family": "optical oxide films and glasses", "design": {"base": "Ta", "second": "Bi", "second_percent": 26, "third": "W", "third_percent": 10, "fourth": "Al", "fourth_percent": 14}, "nominal_atomic_percent": {"Al": 4.44, "Bi": 8.25, "O": 68.25, "Ta": 15.87, "W": 3.17}, "method": "One cell of this glass, which learned potentials quenched from the melt and DFT then relaxed. One cell's values scatter about the glass's. Springs kept the hot anions from pairing. So fast a quench leaves more disorder than a real glass has, and the composition may really crystallise or unmix. VASP then calculated the cells in r²SCAN+rVV10 at one k-point, without spin. A cell counts as relaxed if no force is over 0.15 eV/Å. A learned potential proposes how the ions follow a strain or a field, and directions in which it slides are pinned. That can leave one cell's modulus a fifth too high. The moduli are Voigt's averages, an upper bound. Neighbours are counted within 1.32 times the cation's usual distance to its three nearest anions, and their means are over the cations. The mean bond length averages each kind of bond's median. The formation energy is from the elements' crystals and molecules, whose runs had their own cutoff and k-meshes, with no correction. The electrons' responses are plain r²SCAN's. The spectrum is of independent electrons on a finer mesh, with the empty bands raised by HSE06's shift. Tauc's line is fitted where α is 30,000 to 200,000 per cm, and no gap is given where it ends well below the cells' lowest transitions. The index is at 633 nm, from ε∞ in a finite field, with that spectrum's dispersion.", "check_against_measurements": {"summary": "Against measurements on dense films and bulk glasses of oxides and oxynitrides, this method's mean error, and its root-mean-square error in a change, were: density 1% low and 5% (45 cases); Young's modulus 18% low and 21% (29 cases); index 1% high and 3% (34 cases); dielectric constant κ 3% low and 37% (76 cases); Tauc gap 13% low and 23% (31 cases, and 1 with no value). Over amorphous materials of all sorts, they were 1% high and 2% for 50 bond lengths, and 1% high and 13% for 53 coordination numbers. No formation energy or thermal conductivity was compared.", "properties": {"density": {"bar": "met", "least_change_taken_as_resolved": "12%"}, "Young's modulus": {"bar": "missed, with an error in a change of 21% (23% among films), against a bar of 11% and 64% for predicting no change", "least_change_taken_as_resolved": "26%"}, "refractive index": {"bar": "missed, with an error in a change of 4.1% among films, against a bar of 3.5% and 19% for predicting no change", "least_change_taken_as_resolved": "7%"}, "dielectric constant κ": {"bar": "missed, with an error in a change of 37% (45% among films), against a bar of 15% and 90% for predicting no change", "least_change_taken_as_resolved": "57%"}, "Tauc gap": {"bar": "missed, with an error in a change of 23%, against a bar of 9% and 39% for predicting no change", "least_change_taken_as_resolved": "26%"}, "mean bond length": {"bar": "missed, with an error in a change of 2.7% among films, against a bar of 2% and 22% for predicting no change", "least_change_taken_as_resolved": "4%"}, "mean coordination number": {"bar": "missed, with an error in a change of 13% (15% among films), against a bar of 10% and 69% for predicting no change", "least_change_taken_as_resolved": "17%"}}}, "atoms_in_the_cell": {"Al": 4, "Bi": 8, "O": 70, "Ta": 16, "W": 4}, "density_g_per_cm3": 7.235, "youngs_modulus_gpa": 56.429, "mean_coordination": 5.344, "mean_bond_length_angstrom": 2.03, "formation_energy_ev_per_atom": -2.603, "bulk_modulus_gpa": 54.155, "shear_modulus_gpa": 21.273, "failures": [], "structure_from_the_learned_potential": {"cubic_cell_side_angstrom": 11.532, "positions_angstrom": {"Al": [[11.076, 11.139, 7.667], [1.232, 4.333, 4.397], [0.978, 6.466, 2.165], [1.293, 1.706, 0.088]], "Bi": [[9.784, 2.15, 10.737], [4.028, 1.393, 10.307], [3.833, 5.943, 3.981], [2.896, 7.256, 7.906], [10.707, 6.05, 7.146], [7.79, 6.462, 9.674], [3.553, 2.532, 6.098], [8.714, 11.449, 5.503]], "O": [[0.51, 10.463, 0.852], [7.395, 2.873, 5.181], [4.778, 9.495, 7.331], [3.322, 8.247, 4.035], [0.4, 9.306, 4.219], [3.964, 0.628, 8.193], [1.291, 10.991, 7.843], [9.009, 8.713, 10.968], [10.598, 1.29, 7.628], [3.551, 1.746, 3.975], [1.309, 5.886, 7.624], [4.087, 4.064, 10.858], [0.483, 8.673, 10.251], [5.625, 2.136, 0.262], [5.076, 11.514, 2.248], [4.126, 7.503, 10.58], [5.687, 4.29, 6.643], [0.776, 8.182, 1.956], [8.087, 9.604, 4.616], [9.643, 4.072, 11.454], [8.466, 6.567, 0.754], [10.986, 5.658, 1.895], [8.371, 5.048, 3.281], [4.097, 6.484, 6.185], [9.49, 3.003, 2.465], [6.805, 8.113, 6.244], [3.142, 10.972, 5.664], [7.286, 10.738, 7.162], [2.893, 4.243, 5.024], [3.004, 3.523, 8.142], [9.357, 7.148, 5.004], [7.165, 2.282, 8.003], [2.214, 10.748, 3.152], [2.712, 1.545, 1.116], [6.045, 9.563, 9.535], [2.193, 5.746, 10.014], [10.441, 1.858, 4.83], [3.149, 9.754, 9.475], [6.199, 8.552, 0.444], [7.679, 5.442, 7.529], [8.211, 8.499, 8.457], [9.314, 3.58, 6.836], [7.366, 3.942, 1.315], [11.459, 4.413, 5.521], [7.106, 1.625, 2.665], [5.327, 5.729, 0.698], [1.426, 2.191, 6.196], [6.936, 4.355, 10.063], [0.834, 3.046, 3.213], [1.348, 3.025, 10.483], [9.886, 6.525, 9.306], [7.594, 10.475, 1.378], [2.456, 6.029, 1.281], [2.183, 8.786, 6.582], [11.47, 3.822, 8.169], [1.734, 0.338, 10.537], [9.796, 9.1, 2.114], [11.264, 1.715, 0.868], [1.579, 5.931, 3.724], [6.559, 6.324, 4.81], [3.105, 9.556, 0.477], [8.141, 1.255, 0.1], [7.528, 7.817, 2.781], [10.285, 10.464, 9.084], [11.034, 8.179, 7.669], [5.527, 4.072, 3.382], [5.129, 11.251, 11.199], [10.311, 10.525, 6.226], [10.872, 11.497, 2.953], [5.783, 7.15, 8.29]], "Ta": [[6.695, 0.613, 1.157], [10.898, 1.952, 2.944], [9.269, 5.038, 1.531], [8.064, 8.621, 1.033], [1.682, 9.992, 10.88], [2.252, 9.483, 4.769], [3.385, 0.596, 2.621], [5.981, 4.047, 0.034], [11.176, 2.672, 6.487], [7.213, 3.509, 3.305], [3.575, 5.868, 11.368], [10.272, 8.612, 9.293], [3.106, 10.643, 7.569], [1.585, 4.211, 9.017], [5.961, 6.207, 6.658], [4.807, 9.295, 10.961]], "W": [[7.83, 7.809, 4.557], [7.511, 3.545, 6.901], [6.59, 9.251, 7.8], [11.418, 9.732, 2.451]]}}, "structure_relaxed_by_dft": {"cubic_cell_side_angstrom": 11.444, "positions_angstrom": {"Al": [[10.994, 11.045, 7.622], [1.225, 4.311, 4.337], [0.963, 6.433, 2.159], [1.248, 1.725, 0.069]], "Bi": [[9.662, 2.12, 10.561], [3.964, 1.482, 10.211], [3.84, 5.896, 3.959], [2.852, 7.219, 7.897], [10.569, 5.974, 7.049], [7.765, 6.432, 9.691], [3.567, 2.482, 6.033], [8.663, 11.362, 5.401]], "O": [[0.48, 10.424, 0.783], [7.314, 2.783, 5.2], [4.774, 9.453, 7.224], [3.359, 8.206, 3.989], [0.37, 9.132, 4.179], [3.965, 0.686, 8.076], [1.295, 10.922, 7.799], [8.978, 8.629, 10.884], [10.438, 1.266, 7.576], [3.463, 1.702, 3.906], [1.29, 5.811, 7.537], [4.086, 4.049, 10.707], [0.586, 8.527, 10.135], [5.497, 2.167, 0.372], [5.016, 11.363, 2.254], [4.041, 7.503, 10.569], [5.632, 4.223, 6.669], [0.845, 8.137, 1.844], [8.016, 9.478, 4.558], [9.572, 4.033, 11.365], [8.352, 6.482, 0.686], [10.876, 5.651, 1.904], [8.301, 5.011, 3.308], [4.038, 6.41, 6.187], [9.39, 2.986, 2.456], [6.797, 8.018, 6.23], [3.11, 10.91, 5.57], [7.267, 10.701, 7.1], [2.873, 4.196, 4.973], [3.005, 3.449, 8.081], [9.312, 7.041, 5.002], [7.195, 2.231, 8.041], [2.061, 10.639, 3.086], [2.673, 1.527, 1.077], [6.019, 9.57, 9.462], [2.2, 5.741, 9.892], [10.336, 1.81, 4.78], [3.188, 9.726, 9.39], [6.154, 8.499, 0.434], [7.627, 5.413, 7.485], [8.195, 8.464, 8.4], [9.247, 3.595, 6.772], [7.311, 3.902, 1.346], [11.357, 4.358, 5.455], [7.047, 1.594, 2.675], [5.281, 5.692, 0.728], [1.418, 2.123, 6.163], [6.961, 4.307, 10.004], [0.83, 3.02, 3.154], [1.342, 3.081, 10.437], [9.863, 6.456, 9.269], [7.569, 10.408, 1.391], [2.399, 5.876, 1.288], [2.153, 8.737, 6.54], [11.365, 3.756, 8.112], [1.723, 0.422, 10.377], [9.754, 8.985, 2.097], [11.122, 1.692, 0.824], [1.551, 5.936, 3.73], [6.443, 6.266, 4.781], [3.083, 9.657, 0.476], [7.997, 1.262, 0.027], [7.485, 7.687, 2.731], [10.308, 10.391, 9.104], [10.957, 8.12, 7.57], [5.445, 4.017, 3.406], [5.155, 11.238, 11.129], [10.254, 10.419, 6.174], [10.75, 11.389, 2.93], [5.72, 7.137, 8.279]], "Ta": [[6.607, 0.598, 1.14], [10.805, 1.922, 2.88], [9.178, 4.985, 1.53], [8.019, 8.565, 1.039], [1.649, 9.98, 10.748], [2.227, 9.386, 4.727], [3.313, 0.537, 2.567], [5.95, 4.024, 0.047], [11.085, 2.621, 6.424], [7.143, 3.456, 3.332], [3.535, 5.83, 11.297], [10.265, 8.512, 9.228], [3.12, 10.588, 7.488], [1.578, 4.196, 8.906], [5.906, 6.17, 6.666], [4.766, 9.292, 10.881]], "W": [[7.777, 7.686, 4.519], [7.447, 3.502, 6.908], [6.584, 9.207, 7.753], [11.379, 9.652, 2.423]]}}, "run_times": ["melt and quench on the learned potential PET-MAD-S 1.6 (with VASP's single points, to correct its pressure), 6 runs (97 to 102 atoms): 7,405 to 8,192 s each on 4 vCPUs (Intel Xeon).", "r²SCAN+rVV10 relaxation in VASP, 6 runs (97 to 102 atoms): 479 to 2,068 s each on 16 vCPUs (AMD EPYC, Intel Xeon).", "r²SCAN response to a field in VASP, 4 runs (97 to 98 atoms): 1,510 to 2,679 s each on 16 vCPUs (AMD EPYC, Intel Xeon).", "r²SCAN response to a field in VASP (again, by damped steps, as the Born charges had missed their sum rule), 4 runs (97 to 98 atoms): 1,544 to 4,349 s each on 16 vCPUs (AMD EPYC, Intel Xeon).", "r²SCAN+rVV10 force constants in VASP, 4 runs (97 to 98 atoms): 638 to 776 s each on 16 vCPUs (AMD EPYC).", "r²SCAN+rVV10 elastic constants in VASP, 6 runs (97 to 102 atoms): 943 to 1,575 s each on 16 vCPUs (AMD EPYC, Intel Xeon).", "HSE06 levels in VASP, 4 runs (97 to 98 atoms): 185 to 318 s each on 16 vCPUs (AMD EPYC).", "r²SCAN optical spectrum in VASP, 4 runs (97 to 98 atoms): 482 to 813 s each on 16 vCPUs (AMD EPYC, Intel Xeon)."]}